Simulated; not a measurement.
{"material": "amorphous Si₅₈N₄₂ at 2.301 g/cm³", "family": "covalent amorphous films", "design": {"base": "Si", "second": "N", "second_percent": 42, "third": null, "third_percent": 0, "fourth": null, "fourth_percent": 0, "packing": 83}, "nominal_atomic_percent": {"N": 42.0, "Si": 58.0}, "method": "One cell of this glass, which learned potentials quenched from the melt and DFT then relaxed. One cell's values scatter about the glass's. Springs hindered gas molecules from forming while it was hot, and where there is Si they also hinder any O from bonding to C or H. The density is an input. So fast a quench leaves far more dangling bonds than a real film has, and the composition may really crystallise or unmix. VASP then calculated the cells in r²SCAN+rVV10 at one k-point, without spin. A cell counts as relaxed if no force is over 0.15 eV/Å. A learned potential proposes how the ions follow a strain or a field, and directions in which it slides are pinned. That can leave one cell's modulus a fifth too high. The moduli are Voigt's averages, an upper bound. Neighbours are counted within 0.4 Å of the sum of their covalent radii but not across four-membered rings, and their means are over the atoms other than hydrogen. The mean bond length averages each kind of bond's median, and leaves out bonds to hydrogen. The formation energy is from the elements' crystals and molecules, whose runs had their own cutoff and k-meshes, with no correction. The electrons' responses are plain r²SCAN's. The spectrum is of independent electrons on a finer mesh, with the empty bands raised by HSE06's shift. The index is at 633 nm, from ε∞ in a finite field, with that spectrum's dispersion. A defect's absorption can pull a cell's index below √ε∞.", "check_against_measurements": {"summary": "Against measurements on deposited films, at their measured densities, this method's mean error, and its root-mean-square error in a change, were: Young's modulus 15% high and 31% (9 cases, and 4 with no value); index 31% high and 76% (10 cases, and 7 with no value); dielectric constant κ 4% low and 23% (13 cases, and 1 with no value). Over amorphous materials of all sorts, they were 1% high and 2% for 50 bond lengths, and 1% high and 13% for 53 coordination numbers. The index did no better than predicting no change. No formation energy or thermal conductivity was compared.", "properties": {"Young's modulus": {"bar": "missed, with an error in a change of 31%, against a bar of 22% and 143% for predicting no change", "least_change_taken_as_resolved": "37%"}, "dielectric constant κ": {"bar": "missed, with an error in a change of 23%, against a bar of 15% and 40% for predicting no change", "least_change_taken_as_resolved": "27%"}, "mean bond length": {"bar": "missed, with an error in a change of 2.7% among films, against a bar of 2% and 22% for predicting no change", "least_change_taken_as_resolved": "4%"}, "mean coordination number": {"bar": "missed, with an error in a change of 13% (15% among films), against a bar of 10% and 69% for predicting no change", "least_change_taken_as_resolved": "17%"}}, "failed": {"refractive index": "an error in a change of 76%, against a bar of 3.5% and 18% for predicting no change"}}, "atoms_in_the_cell": {"N": 42, "Si": 58}, "density_g_per_cm3": 2.301, "youngs_modulus_gpa": 141.791, "mean_coordination": 3.52, "mean_bond_length_angstrom": 1.949, "formation_energy_ev_per_atom": -0.638, "pressure_gpa": -7.489, "bulk_modulus_gpa": 79.001, "shear_modulus_gpa": 59.037, "hse06_gap_between_levels_at_gamma_ev": 0.633, "failures": ["It gave no response to a field. Its ε∞ was very uneven or far too large, as a level in the gap can make it, and is left out."], "structure_from_the_learned_potential": {"cubic_cell_side_angstrom": 11.696, "positions_angstrom": {"N": [[8.63, 11.238, 10.515], [4.96, 3.947, 1.352], [6.051, 11.225, 10.972], [4.724, 9.741, 1.416], [7.711, 5.446, 6.326], [8.558, 0.977, 4.076], [6.139, 8.316, 11.019], [6.781, 1.01, 8.627], [5.318, 6.907, 5.905], [5.357, 4.033, 6.043], [5.173, 1.169, 6.307], [8.496, 9.791, 4.099], [3.908, 5.346, 3.754], [7.717, 11.294, 6.369], [7.56, 9.87, 1.275], [10.504, 8.246, 5.495], [6.783, 9.8, 8.65], [6.265, 5.415, 10.934], [3.359, 2.269, 3.088], [7.76, 4.1, 1.23], [7.792, 2.476, 6.326], [4.872, 6.79, 1.388], [5.262, 9.931, 6.286], [6.192, 11.264, 3.261], [6.734, 3.931, 8.527], [10.542, 11.209, 5.571], [4.348, 2.617, 8.517], [6.368, 2.476, 3.13], [3.081, 7.962, 3.259], [8.629, 3.897, 4.083], [10.485, 5.281, 5.507], [7.671, 0.91, 1.23], [10.703, 2.383, 5.39], [7.699, 8.376, 6.356], [6.189, 2.497, 10.941], [4.924, 1.026, 1.274], [6.211, 8.309, 3.189], [7.68, 6.768, 1.293], [6.356, 5.363, 3.424], [1.349, 9.83, 5.203], [6.544, 6.904, 8.519], [8.536, 6.872, 4.104]], "Si": [[0.323, 7.227, 11.069], [11.599, 3.932, 5.07], [7.237, 6.908, 2.97], [8.872, 11.24, 5.01], [2.75, 2.421, 9.264], [6.923, 9.847, 6.912], [7.219, 0.97, 2.936], [2.4, 6.233, 3.586], [5.153, 5.416, 4.976], [11.486, 9.257, 8.256], [11.193, 5.28, 0.781], [6.321, 3.952, 0.201], [1.429, 4.384, 8.944], [8.839, 8.335, 5.0], [1.038, 0.841, 8.444], [3.513, 8.407, 8.605], [4.678, 11.289, 2.27], [5.902, 8.382, 9.287], [4.246, 2.808, 6.722], [4.348, 11.39, 6.028], [8.519, 11.198, 0.621], [2.69, 0.562, 3.14], [6.912, 1.053, 6.881], [11.402, 9.698, 5.937], [4.87, 5.345, 2.336], [11.575, 0.922, 6.034], [6.099, 9.775, 0.281], [7.061, 5.438, 9.353], [0.173, 9.62, 10.579], [1.758, 6.483, 5.795], [6.96, 3.946, 6.805], [11.129, 3.967, 10.372], [1.9, 4.161, 6.546], [11.632, 1.579, 10.503], [10.346, 11.361, 11.065], [2.078, 1.766, 11.45], [1.87, 6.663, 9.413], [6.249, 6.857, 0.248], [7.345, 3.887, 2.92], [0.79, 4.503, 2.718], [2.534, 8.533, 4.892], [9.354, 5.571, 9.941], [1.919, 2.474, 2.008], [11.194, 6.723, 6.195], [7.149, 11.246, 9.593], [4.589, 8.251, 2.364], [4.314, 8.397, 6.302], [6.849, 6.919, 6.795], [4.833, 2.448, 2.262], [5.984, 2.486, 9.21], [8.862, 5.382, 4.98], [7.122, 9.8, 2.981], [1.832, 10.197, 8.989], [1.994, 11.519, 5.23], [6.241, 1.011, 0.191], [8.962, 2.416, 4.98], [11.138, 6.964, 8.628], [8.801, 5.502, 0.666]]}}, "structure_relaxed_by_dft": {"cubic_cell_side_angstrom": 11.696, "positions_angstrom": {"N": [[8.637, 11.235, 10.547], [4.963, 3.959, 1.342], [6.064, 11.223, 10.981], [4.721, 9.747, 1.428], [7.686, 5.423, 6.322], [8.54, 0.977, 4.094], [6.135, 8.313, 11.036], [6.809, 0.998, 8.635], [5.317, 6.879, 5.921], [5.342, 3.963, 6.028], [5.284, 1.08, 6.27], [8.485, 9.791, 4.102], [3.883, 5.361, 3.764], [7.775, 11.255, 6.4], [7.55, 9.881, 1.289], [10.508, 8.274, 5.477], [6.797, 9.779, 8.678], [6.253, 5.416, 10.931], [3.337, 2.306, 3.042], [7.757, 4.114, 1.218], [7.798, 2.467, 6.338], [4.862, 6.794, 1.403], [5.336, 9.853, 6.293], [6.18, 11.265, 3.273], [6.709, 3.919, 8.528], [10.551, 11.227, 5.553], [4.351, 2.515, 8.487], [6.361, 2.483, 3.113], [3.077, 7.964, 3.294], [8.601, 3.903, 4.083], [10.459, 5.317, 5.5], [7.663, 0.893, 1.247], [10.681, 2.427, 5.386], [7.727, 8.34, 6.37], [6.192, 2.489, 10.941], [4.941, 1.027, 1.293], [6.199, 8.31, 3.189], [7.654, 6.759, 1.304], [6.335, 5.357, 3.418], [1.368, 9.89, 5.22], [6.547, 6.897, 8.527], [8.51, 6.869, 4.112]], "Si": [[0.29, 7.278, 11.08], [11.576, 3.977, 5.076], [7.21, 6.902, 2.983], [8.885, 11.236, 5.015], [2.759, 2.413, 9.279], [6.971, 9.814, 6.938], [7.205, 0.972, 2.948], [2.364, 6.242, 3.591], [5.107, 5.373, 5.018], [11.467, 9.288, 8.263], [11.217, 5.314, 0.796], [6.313, 3.952, 0.193], [1.447, 4.415, 8.924], [8.84, 8.336, 4.997], [1.021, 0.905, 8.387], [3.507, 8.422, 8.602], [4.637, 11.3, 2.294], [5.892, 8.373, 9.303], [4.26, 2.592, 6.652], [4.457, 11.311, 5.836], [8.533, 11.196, 0.644], [2.659, 0.626, 3.165], [6.954, 1.014, 6.883], [11.416, 9.728, 5.94], [4.846, 5.345, 2.346], [11.578, 0.959, 6.002], [6.097, 9.781, 0.292], [7.066, 5.424, 9.354], [0.222, 9.688, 10.597], [1.728, 6.535, 5.811], [6.93, 3.922, 6.8], [11.189, 3.962, 10.366], [1.862, 4.22, 6.524], [11.653, 1.582, 10.47], [10.347, 11.395, 11.047], [2.118, 1.543, 11.453], [1.815, 6.687, 9.389], [6.231, 6.852, 0.257], [7.333, 3.894, 2.909], [0.795, 4.53, 2.708], [2.547, 8.601, 4.904], [9.387, 5.549, 9.912], [1.917, 2.524, 1.932], [11.168, 6.755, 6.215], [7.162, 11.239, 9.602], [4.58, 8.257, 2.375], [4.333, 8.373, 6.308], [6.855, 6.895, 6.799], [4.824, 2.461, 2.249], [5.967, 2.459, 9.202], [8.838, 5.381, 4.982], [7.108, 9.803, 2.994], [1.825, 10.233, 8.94], [2.066, 11.604, 5.323], [6.243, 1.008, 0.2], [8.948, 2.429, 4.989], [11.126, 6.979, 8.613], [8.802, 5.521, 0.674]]}}, "run_times": ["melt and quenches on learned NEPs in LAMMPS, and an anneal on PET-MAD-S 1.6, 6 runs (100 atoms): 2,469 to 5,975 s each on 4 vCPUs (AMD EPYC, Intel Xeon).", "r²SCAN+rVV10 relaxation in VASP, 5 runs (100 atoms): 708 to 1,169 s each on 16 vCPUs (AMD EPYC, Intel Xeon).", "r²SCAN response to a field in VASP, 4 runs (100 atoms): 1,042 to 3,832 s each on 16 vCPUs (AMD EPYC, Intel Xeon).", "r²SCAN response to a field in VASP (again, by damped steps, as the Born charges had missed their sum rule), 3 runs (100 atoms): 6,311 to 7,394 s each on 16 vCPUs (AMD EPYC).", "r²SCAN+rVV10 force constants in VASP, 4 runs (100 atoms): 801 to 1,565 s each on 16 vCPUs (AMD EPYC, Intel Xeon).", "r²SCAN+rVV10 elastic constants in VASP, 5 runs (100 atoms): 770 to 1,224 s each on 16 vCPUs (AMD EPYC, Intel Xeon).", "HSE06 levels in VASP, 4 runs (100 atoms): 108 to 127 s each on 16 vCPUs (AMD EPYC, Intel Xeon).", "r²SCAN optical spectrum in VASP, 4 runs (100 atoms): 388 to 1,026 s each on 16 vCPUs (AMD EPYC, Intel Xeon).", "r²SCAN response to a field in VASP (again, by damped steps, as the Born charges had missed their sum rule), with no result: 10,956 s on 16 vCPUs (AMD EPYC)."]}